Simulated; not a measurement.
{"formula": "PbF2", "space_group": "Fm-3m", "property": "the optical frequencies, with the atoms that move in each", "method": {"name": "lattice dynamics at Γ, starting from the crystal as relaxed in vdW-DF-cx", "program": "VASP 6.6.1", "run_in": "vdW-DF-cx", "as_run": ["VASP calculated the vibrations at Γ from displacements in vdW-DF-cx, for the relaxed crystal."], "in_general": "The harmonic frequencies at the zone centre of the primitive cell are calculated in the ground state's own method and magnetic order, for a metal or an insulator. They leave out the longitudinal shift, anharmonicity and the rest of the zone, so they can't show that a crystal is stable. Against 15 or more crystals' measurements, r²SCAN's and HSE06's highest frequency was typically 2 or 3% off, more if soft. Our DFT code gives the force constants, or VASP the forces on displaced atoms, from which our own scripts take them. The scripts impose the crystal's symmetry and the acoustic sum rule, and find the modes."}, "notes": ["VASP calculated the vibrations at Γ from displacements in vdW-DF-cx, for the relaxed crystal."], "structure": {"cell": {"a": 5.924}, "sites": [["Pb", "4a", 0, 0, 0], ["F", "8c", 0.25, 0.25, 0.25]], "relaxed_in": "vdW-DF-cx", "starting_structure": "a measured one from the Crystallography Open Database"}, "values": {"lowest_optical_vibration_at_Γ_in_cm⁻¹": 112, "highest_vibration_at_Γ_without_the_longitudinal_shift_in_cm⁻¹": 250}, "notes_on_the_results": {"notes": ["Optical vibrations at Γ in cm⁻¹, each with the element that has the largest share of its kinetic energy: 112 (×3, 85% F), 250 (×3, 100% F). In a polar crystal these are the transverse frequencies.", "Each element's frequency in cm⁻¹, if one of its atoms moved in every primitive cell, all in step, with the other atoms held, as a root mean square over sites and directions: Pb 44 and F 191. The root mean square of all the frequencies at Γ, with the three acoustic ones as zero, is 158 cm⁻¹."]}, "run_times": {"this_calculation": ["VASP, vdW-DF-cx forces in one displaced cell for Γ phonons, 2 runs (3 atoms, 6×6×6 k-mesh): 28 to 62 s each on 16 vCPUs (AMD EPYC)."]}}